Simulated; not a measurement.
{"property": "binding of a point defect to a dislocation", "host": "CdTe", "host_structure": "zinc-blende", "dislocation": "Frank partial of interstitial type", "burgers_vector": "1/3⟨111⟩, 3.79 Å long", "line": "⟨110⟩", "fault_plane": "{111}", "core": "Te core", "form": "a bonding that the learned potential proposed", "defect": "Al in place of Cd", "series": ["Substitutes for Cd, and its vacancy, at the Frank partial of interstitial type (Te core) in CdTe, by defect", "Al in place of Cd at the dislocations of CdTe, by dislocation"], "definition": "The defect's energy in the perfect crystal less that at its best place found at the core, each over the same cell without it, so that a positive value means attraction. The defect is defined by the atoms added and removed, and may take any shape. The main value has the Fermi level at the middle of each method's own gap, and on each side the charge that HSE06 makes stable there, among those found. The cores' own bands keep their filling.", "cell": "A periodic cell of 624 atoms, 18.5 Å long along the line, has two straight dislocations of opposite sign, joined by a ribbon of extrinsic stacking fault. Each lies 24 Å from the nearest other, and the cell was strained to cancel its mean stress, except along the line. The two cores are chemically unlike, and can carry opposite charges, which shifts each one's electrostatic potential. One dislocation takes the defect.", "method": "Plane-wave PAW DFT in our DFT code, at 0 K, with no vibrations or spin–orbit coupling. Every run has a cutoff of 330 eV (the middle of its fade, and below the program's default for many elements), with our DFT code's larger frozen core for Cd and Te, and Gaussian smearing of 0.01 eV. r²SCAN relaxed the structures, at its own lattice. The values in HSE06 and a dielectric-dependent r²SCAN hybrid (13.3% exact exchange, which is 1/ε∞ in r²SCAN) are single points on those. Each supercell's energy follows our DFT code's search for lower electronic states, magnetic ones included. The reference is a perfect supercell of 576 atoms with the same length along the line. Forces are under 0.02 eV/Å, at the k-point (¼, ¼, ¼). Charged cells have Kumagai and Oba's correction, with r²SCAN's static permittivity (a mean of 10.7), and the two cells are aligned by the potential at the atoms farthest from the cores. A charge counts only where our own test finds its carriers bound to the defect, and not spread through the cell or along a core. A carrier that only a hybrid's own relaxation would trap is missed.", "search": "At the core the learned potential PET-MAD made 64 relaxations, from unlike sites and from random leaps. At each charge of the main search another learned potential relaxed 44 starts. DFT relaxed 28 structures: the lowest of those and some sites picked for their strain or bonding, and at other charges its own lowest and some with a bond opened. The perfect crystal was searched likewise, with 3 in DFT.", "known_errors": "This kind of calculation missed its small check against measurements. In Si, r²SCAN binds neutral O 44% and neutral B 90% more strongly than measured, and neutral Au 53% more weakly, though measurements average over sites. A weaker check of sites, mostly against images of nitride alloys, passed with 9 of 10: in eight cases in GaN, AlN and diamond (four from one experiment) r²SCAN puts the solute on the observed side of the core, as its size alone would, and in GaN it picks the dislocation that gathers more Al, but not the one that gathers more Mg. Binding energies in other hosts, and the charge levels, are unchecked. In 15 repeats, a cell with 1.8 times the atoms changed r²SCAN's binding by 0.025 eV (3%) on average, and by up to 0.08 eV (20%) for a charged dopant in GaAs. In 5, a longer line changed it by 0.016 eV (1%) on average. In 29 random cases, two searches from different seeds, one twice as wide and neither with exchanges of atoms, gave main values within 0.05 eV in 25. For a vacancy and an interstitial in SiC they differed by 0.6 and 0.7 eV (19 and 66%). In 6 cases the energy at some charge differed by over 0.1 eV, so the other charges and the levels are less sure. On 67 bindings in 14 semiconductors, r²SCAN in VASP differed by 0.024 eV (2%) on average, and at most by 0.18 eV (43%), for Cu in InP. That leaves out five in which VASP ended in another spin state, and those in which it gave no value. In 58 tests of r²SCAN, PBEsol and RPBE on small cells, these settings gave forces within 0.5% of those at 600 eV with the default cores.", "doubts": ["A charged defect's binding here includes the electrostatic potential of a charged line, which depends on the distance to the other core, and in a real crystal on its screening.", "Some of these results are doubtful; see the notes after them."], "charge": {"at_the_core": 1, "in_the_perfect_crystal": 1}, "binding_energy_eV": {"r²SCAN": 0.39, "HSE06": 0.41, "dielectric-dependent r²SCAN hybrid": 0.41}, "by_charge": {"+1": {"r²SCAN at the core": "4 Te at 2.59–2.65 Å, 0.0 μB", "r²SCAN in the perfect crystal": "4 Te at 2.66–2.67 Å, 0.0 μB", "binding_eV": {"r²SCAN": 0.39, "HSE06": 0.41}}, "0": {"r²SCAN at the core": "4 Te at 2.58–2.73 Å, 1.0 μB", "r²SCAN in the perfect crystal": "leaves electrons in a band"}, "−1": {"r²SCAN at the core": "4 Te + 1 Cd at 2.58–3.18 Å, 0.0 μB", "r²SCAN in the perfect crystal": "leaves electrons in a band"}, "−2": {"r²SCAN at the core": "4 Te + 1 Cd at 2.58–3.19 Å, 1.0 μB, but not stable while the clean core is neutral, so the core itself may hold these carriers", "r²SCAN in the perfect crystal": "not calculated"}, "−3": {"r²SCAN at the core": "4 Te + 1 Cd at 2.58–3.21 Å, 0.0 μB, but not stable while the clean core is neutral, so the core itself may hold these carriers", "r²SCAN in the perfect crystal": "not calculated"}}, "charge_levels": {"about": "Transitions between the charges that count, in eV above the perfect crystal's valence edge, so with no shallow, hydrogen-like ones. HSE06 has only the charges that r²SCAN makes stable, or nearly so, in or near its gap, at the core or in the crystal. The core's are given only within the window in which the clean core stays neutral, as judged by the clean array's bands and by opening or forming a bond to trap two carriers, with like trials of one.", "r²SCAN": {"crystal's_gap": 1.17, "in_the_perfect_crystal": "none found", "window": [0.27, 1.13], "at_the_core": {"+1/0": 0.6}, "binding_eV_with_the_Fermi_level_at_the_window's_ends": [0.39, 1.3]}, "HSE06": {"crystal's_gap": 1.52, "in_the_perfect_crystal": "none found", "window": [0.33, 1.44], "at_the_core": {"+1/−1": 0.92}, "binding_eV_with_the_Fermi_level_at_the_window's_ends": [0.41, 1.46]}}, "by_place": {"about": "r²SCAN's binding at each unlike place that it relaxed, with the charge +1 there and in the perfect crystal. ", "columns": ["x from the core's middle (Å)", "y", "the clean site's volume (% over the crystal's)", "nearest atoms", "binding (eV)"], "rows": [[-4.6, -2.1, -8.4, "4 Te at 2.59–2.65 Å", 0.39], [-0.8, -1.8, -8.1, "4 Te at 2.58–2.69 Å", 0.38], [-0.8, 5.0, -6.0, "4 Te at 2.61–2.70 Å", 0.17], [12.7, -11.6, 0.2, "4 Te at 2.66–2.67 Å", -0.01, "between the dislocations"], [1.0, -2.0, 14.5, "3 Te at 2.53–2.60 Å", -0.19]]}, "structures_in_r²SCAN": {"about": "Of the main states. Atoms are given in Å from the guest, with z along the line, and at the core y normal to {111}. The crystal's nearest neighbours are 2.84 Å apart. A Löwdin charge depends on its basis, and suits only a comparison of the two places.", "clean_core": {"period_ang": 9.27, "in_9.27_ang_of_line": {"rings_of_3_4_5_or_7_atoms": {"4": 1, "5": 2, "7": 1}, "atoms_without_their_four_usual_neighbours": {"Cd bonded to 3 Te": 1, "Te bonded to 1 Cd and 2 Te": 1, "Te bonded to 2 Cd and 1 Te": 1, "Te bonded to 3 Cd": 3, "Te bonded to 3 Cd and 1 Te": 1}}, "shortest_and_longest_bonds_ang": {"Cd–Te": [2.69, 3.06], "Te–Te": [2.75, 2.81]}, "least_and_greatest_bond_angle_deg": [78, 152]}, "at_the_core": {"ang_from_the_core's_middle": 5.0, "side": "the extra half-plane's (compressed)", "clean_site's_Voronoi_volume_percent_over_the_crystal's": -8.4, "clean_site's_neighbours": {"Te": 4}, "electron's_potential_energy_at_the_clean_site_over_the_far_atoms'_eV": 0.2, "nearest_atoms": "4 Te at 2.59–2.65 Å", "ang_off_its_site": 0.13, "host_atoms_that_moved_over_0.3_bonds": 0, "Lowdin_charge_e": 0.22, "moment_added_to_the_cell_muB": 0.0, "charge_correction_eV": 0.06, "atoms": ["Al 0.00 0.00 0.00", "Te 2.49 -0.46 0.53", "Te -0.29 2.63 -0.13", "Te -1.23 -0.90 2.17", "Te -1.10 -0.88 -2.25", "Cd 3.61 0.23 -1.90", "Cd 2.67 -3.28 0.10", "Cd 1.28 3.80 1.90", "Cd 1.03 3.63 -2.43", "Cd -3.85 -0.05 -2.33", "Cd 0.11 0.08 4.52", "Cd -3.96 -0.06 2.26", "Cd -1.22 -3.79 2.28", "Cd -1.19 -3.77 -2.33", "Te 0.17 -4.61 -0.01", "Cd 0.11 0.08 -4.71", "Cd -2.95 3.73 -0.08"]}, "in_the_perfect_crystal": {"nearest_atoms": "4 Te at 2.66–2.67 Å", "ang_off_its_site": 0.0, "host_atoms_that_moved_over_0.3_bonds": 0, "Lowdin_charge_e": 0.26, "moment_added_to_the_cell_muB": 0.0, "charge_correction_eV": 0.06, "atoms": ["Al 0.00 0.00 0.00", "Te -2.51 -0.89 0.00", "Te 0.00 2.66 0.00", "Te 1.25 -0.89 -2.18", "Te 1.25 -0.89 2.18", "Cd 4.02 0.03 -2.28", "Cd -1.35 3.75 -2.34", "Cd -3.98 0.02 -2.34", "Cd 1.32 -3.79 2.28", "Cd 1.32 -3.80 -2.28", "Cd 4.02 0.03 2.28", "Cd -2.63 -3.80 0.00", "Cd -1.35 3.75 2.34", "Cd -3.98 0.02 2.34", "Cd 2.70 3.75 0.00", "Cd -0.03 0.02 -4.63", "Cd -0.03 0.02 4.63"]}}, "notes_on_the_results": {"doubts": ["With the guest replaced by Cd again, the dislocation relaxed up to 0.31 eV below the clean cell in r²SCAN. In every method such a fall is taken off the binding of each state whose core has changed in that way, which the main one's hasn't. A state that is only about halfway there is unsure by the whole fall, and a level includes any difference between its two charges' falls."]}, "run_times": ["r²SCAN relaxation of the host alone in the dipole's cell, with a search for lower electronic states, in our DFT code (624 atoms): 90 s on one H100.", "a search of a defect's sites and shapes, with the learned potential PET-MAD, 2 runs (576 to 624 atoms): 157 to 254 s each on 16 vCPUs (AMD EPYC).", "r²SCAN relaxation of the defect in the dipole's cell, with a search for lower electronic states, in our DFT code, 28 runs (624 atoms): 85 to 326 s each on one H100.", "relaxations with a learned potential, and not DFT, 8 runs (576 to 624 atoms): 4 to 15 s each on one shared H100.", "r²SCAN relaxation of the host after the guest has left, in the dipole's cell, with a search for lower electronic states, in our DFT code, 5 runs (624 atoms): 96 to 166 s each on one H100.", "HSE06 single point of the defect in the dipole's cell, with a search for lower electronic states, in our DFT code, 5 runs (624 atoms): 191 to 216 s each on one H100.", "HSE06 single point of the host alone in the dipole's cell, with a search for lower electronic states, in our DFT code (624 atoms): 216 s on one H100.", "HSE06 single point of the host after the guest has left, in the dipole's cell, with a search for lower electronic states, in our DFT code (624 atoms): 235 s on one H100.", "r²SCAN relaxation of carriers that the clean core traps, in the dipole's cell, with a search for lower electronic states, in our DFT code, 10 runs (624 atoms): 137 to 560 s each on one H100.", "HSE06 single point of carriers that the clean core traps, in the dipole's cell, with a search for lower electronic states, in our DFT code, 3 runs (624 atoms): 194 to 217 s each on one H100.", "dielectric-dependent r²SCAN hybrid single point of the defect in the dipole's cell, with a search for lower electronic states, in our DFT code (624 atoms): 301 s on one H100.", "dielectric-dependent r²SCAN hybrid single point of the host alone in the dipole's cell, with a search for lower electronic states, in our DFT code (624 atoms): 301 s on one H100.", "r²SCAN relaxation of the host alone in the perfect supercell, with a search for lower electronic states, in our DFT code (576 atoms): 61 s on one H100.", "r²SCAN relaxation of the defect in the perfect supercell, with a search for lower electronic states, in our DFT code, 3 runs (576 atoms): 71 to 90 s each on one H100.", "HSE06 single point of the defect in the perfect supercell, with a search for lower electronic states, in our DFT code (576 atoms): 157 s on one H100.", "HSE06 single point of the host alone in the perfect supercell, with a search for lower electronic states, in our DFT code (576 atoms): 135 s on one H200.", "dielectric-dependent r²SCAN hybrid single point of the defect in the perfect supercell, with a search for lower electronic states, in our DFT code (576 atoms): 229 s on one H100.", "dielectric-dependent r²SCAN hybrid single point of the host alone in the perfect supercell, with a search for lower electronic states, in our DFT code (576 atoms): 201 s on one H200."]}